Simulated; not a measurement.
{"formula": "Ca2HfWO6", "space_group": "P2_1/c", "property": "electronic permittivity and Born charges", "method": {"name": "HSE06 perturbation theory, with the ions held, on the structure from r²SCAN+U (U = 3 eV on W), in its magnetic order and averaged over that order's domains", "program": "dft", "known_error": "In our tests of HSE06 on 15 magnetic insulators, beside four in which it gave no value or didn't finish, the electronic permittivity was typically 6% from the measured one, and no crystal's mean error was much over 10%, except in two compounds of Eu, whose values were 20 and 51% too high, but no tested crystal had a moment on a 4d or 5d metal."}, "notes": ["The indices and the reflectance, at normal incidence, hold well below the gap and above the vibrations, and the polarisability is by Clausius and Mossotti's relation. A single permittivity is a mean over directions, and the single index and the reflectance follow from the mean electronic permittivity. The principal indices are listed lowest first, and the birefringence is their spread.", "Tensors have x along a and y in the plane of a and b, and a Born tensor is that of the atom at its site's listed position, with a row for each direction of the field. An element's sites are numbered in the structure's order.", "The structure's stability wasn't tested in HSE06.", "The values leave out spin–orbit coupling.", "The remaining notes are on the crystal's structure and ground state.", "The gap in r²SCAN+U may be too narrow, but a U on Mo or W can also open a gap in a crystal that is really a metal.", "The magnetic orders were compared without spin–orbit coupling, which is strong on W, and can change which is lowest.", "r²SCAN+U can choose the wrong magnetic order, or give one to a crystal that really has none."], "caution": "The crystal's structure or ground state is in some doubt; see the notes after the results.", "structure": {"cell": {"a": 5.537, "b": 5.702, "c": 9.626, "beta": 125.27}, "sites": [["Ca", "4e", 0.2655, 0.052, 0.7494], ["Hf", "2a", 0, 0, 0], ["W", "2d", 0.5, 0, 0.5], ["O", "4e", 0.1525, 0.034, 0.2538], ["O", "4e", 0.2538, 0.7062, 0.056], ["O", "4e", 0.3555, 0.2084, 0.0524]], "relaxed_in": "r²SCAN+U (U = 3 eV on W)", "starting_structure": "a guess, made by putting other elements into a known structure and scaling its cell"}, "values": {"electronic_permittivity": 4.74, "refractive_index": 2.18, "principal_refractive_indices": [2.148, 2.181, 2.199], "birefringence": 0.051, "reflectance_below_the_gap": 0.137, "electronic_polarisability_Å3_per_formula_unit": 16.4, "electronic_permittivity_tensor": [[4.61, 0, 0], [0, 4.84, 0], [0, 0, 4.76]], "born_charges_e": [{"site": "Ca", "mean": 2.48, "tensor": [[2.5, -0.05, -0.05], [-0.23, 2.51, 0.09], [0.01, 0.13, 2.45]]}, {"site": "Hf", "mean": 5.91, "tensor": [[5.75, -0.58, 0.85], [0.43, 6.1, -0.11], [-0.68, 0.18, 5.88]]}, {"site": "W", "mean": 4.7, "tensor": [[4.17, -0.91, -0.13], [-0.58, 4.82, 0.25], [0.38, -0.08, 5.13]]}, {"site": "O1", "mean": -2.62, "tensor": [[-1.79, 0.1, -0.14], [-0.01, -1.62, -0.02], [0.01, 0.08, -4.46]]}, {"site": "O2", "mean": -2.52, "tensor": [[-2.79, 1.37, -0.16], [1.14, -3.1, 0.23], [0.11, 0.08, -1.67]]}, {"site": "O3", "mean": -2.65, "tensor": [[-2.88, -1.39, -0.01], [-1.46, -3.24, 0.21], [0.01, 0.23, -1.83]]}]}, "ground_state": {"method": "r²SCAN+U", "program": "dft", "energy_above_hull_meV_per_atom": 60, "magnetic_order": "antiferromagnetic"}, "notes_on_the_results": {"notes": ["The remaining notes are on the crystal's structure and ground state.", "The lowest calculated mixture of competing phases rests on the fitted energy of W, with which that metal's compounds are usually off by 0.1 eV for each of its atoms, and seldom by over 0.3. Alloys and other metal-rich compounds of W are left out in r²SCAN+U, and one of them might lower the mixture."]}, "run_times": {"this_property": ["HSE06 single point (40 atoms, 12 k-points, spin-polarised): 19 min on 16 vCPUs (Intel Xeon).", "HSE06 DFPT permittivity and Born charges with their ground state (40 atoms, 12 k-points, further k-points of its own for the field's response, spin-polarised): 42 min on 32 vCPUs (Intel Xeon).", "Together these used 27 vCPU-hours."]}}